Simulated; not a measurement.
{"material": "YGa₆ on Ge(110)", "family": "metallic compounds on silicon and germanium", "design": {"semiconductor": "Ge", "face": "(110)", "contact": "YGa6"}, "name": "YGa₆ on Ge(110)", "semiconductor": "Ge", "semiconductor_face": "(110)", "contact": "YGa6", "contact_structure": "relaxed from COD 1523759", "contact_space_group": "P4/nbm", "spin": "none, so any magnetic order is left out", "terminating_element": null, "segregated_element": null, "method": "Periodic cells of alternating semiconductor and contact, each with two interfaces and its own orientation of the contact, which takes the strain. The learned potential PET-MAD chose each cell's endings and arrangement. Our DFT code then relaxed all but the semiconductor's middle in r²SCAN (PAW, 480 eV). A barrier joins r²SCAN's Fermi level to the bulk's HSE06 band edges through the electrostatic potential in that middle, with spin–orbit coupling in the valence edge. It and the interface energy are means of the cell's two interfaces. The interface energy is against the bulk semiconductor and the strained contact, whose strain energy is the learned potential's, at the chemical potentials given, which are in the middle of any range that is left free, and against the pure element for any added atoms. That with no reservoir has each cell at the potentials that favour it least, of those that the two crystals allow. A relaxation has settled once its forces are under 0.12 eV/Å and the next step promises under 0.03 eV, or once they are under 0.35 eV/Å and two steps have gained under 0.03 eV.", "check_against_measurements": {"summary": "This method failed its comparison with measurements on such contacts. Against published barriers of 12 compound contacts on Si and Ge, half of them sputtered nitrides and most with one reading, it was 0.30 eV off (root mean square). The difference between two contacts was 0.36 eV off, which is worse than the 0.26 eV of predicting none, and had the right sign in only 7 of 18 pairs that differ by 0.2 eV or more. Three of the nitrides, including the worst miss, had an amorphous layer at the interface, which the calculation lacks, but it fails without them too. SiGe and interface energies are unchecked. So these values are this method's, and aren't known to be a real contact's.", "properties": {}}, "known_limit": "In the comparison with measurements, six of the seven contacts on Ge whose electron barriers were calculated under 0.35 eV measure 0.49 to 0.60 eV. So a low calculated electron barrier on Ge, or a high one for holes, is probably not a real contact's.", "notes": ["with one cell, the barrier is that of the arrangement found, and another search could give a different one", "every interface is clean and at 0 K; the search lets the outer 3 to 4 Å of each crystal mix, which for a reactive metal can take up most or all of the contact, as that may be only 11 Å thick", "the search is short and can miss the lowest arrangement, and the barriers have no image lowering or band bending", "the k-mesh is shifted to leave out the zone's centre, so states at a band's very edge aren't sampled; a negative barrier means that the Fermi level lies in the band, and its size is rough", "VASP supplied the band edges' small steps from the k-mesh to the true extrema, and the spin–orbit shift"], "caution": "Some of these results are doubtful; see the notes after them.", "electron_barrier_eV": 0.13, "hole_barrier_eV": 0.52, "hse06_band_gap_eV": 0.65, "interface_energy_J_per_m2": 0.26, "interface_energy_with_no_reservoir_J_per_m2": 1.07, "values_are": "means over the cells", "cells_without_a_result": 0, "barrier_standard_error_eV": 0.14, "barrier_standard_error_is": "from the 0.14 eV by which such a contact's cells usually scatter", "chemical_potentials_against_the_elements_eV": {"Ge": 0.0, "Y": -1.23, "Ga": -0.2}, "cells": [{"contact_face": "(001)", "contact_strains_percent": [1.5, -4.3], "area_angstrom2": 68.3, "formula": "Ga38Ge76Y12", "electron_barrier_eV": 0.13, "hole_barrier_eV": 0.52, "interface_energy_J_per_m2": 0.26, "rough_electron_barriers_at_the_semiconductors_upper_and_lower_faces_from_the_field_in_its_middle_eV": [0.18, 0.08], "k_mesh": [6, 2, 1], "largest_force_eV_per_angstrom": 0.069, "relaxation_settled": true, "thickest_mixed_layer_angstrom": 1.0, "contact_atoms": 50, "contact_atoms_over_3.6_angstrom_from_the_semiconductors": 32, "structure_from_the_learned_potential": {"lattice_angstrom": [[0.0, 5.676, 0.0], [-12.04, 0.0, 0.0], [3.535, -2.425, 39.651]], "species": ["Y", "Y", "Y", "Y", "Ga", "Ga", "Ga", "Ga", "Ga", "Ga", "Ga", "Ga", "Ga", "Ga", "Y", "Y", "Ge", "Ge", "Ge", "Ge", "Ge", "Ge", "Ge", "Ge", "Ge", "Ge", "Ge", "Ge", "Ge", "Ge", "Ge", "Ge", "Ge", "Ge", "Ge", "Ge", "Ge", "Ge", "Ge", "Ge", "Ge", "Ge", "Ge", "Ge", "Ge", "Ge", "Ge", "Ge", "Ge", "Ge", "Ge", "Ge", "Ge", "Ge", "Ge", "Ge", "Ge", "Ge", "Ge", "Ge", "Ge", "Ge", "Ge", "Ge", "Ge", "Ge", "Ge", "Ge", "Ge", "Ge", "Ge", "Ge", "Ge", "Ge", "Ge", "Ge", "Ge", "Ge", "Ge", "Ge", "Ge", "Ge", "Ge", "Ge", "Ge", "Ge", "Ge", "Ge", "Y", "Y", "Ge", "Ge", "Ge", "Ge", "Ga", "Ga", "Ga", "Ga", "Y", "Y", "Y", "Y", "Ga", "Ga", "Ga", "Ga", "Ga", "Ga", "Ga", "Ga", "Ga", "Ga", "Ga", "Ga", "Ga", "Ga", "Ga", "Ga", "Ga", "Ga", "Ga", "Ga", "Ga", "Ga", "Ga", "Ga"], "cartesian_positions_angstrom": [[-11.603, 3.62, -17.128], [-5.549, 3.462, -17.142], [-8.461, 0.753, -17.122], [-2.456, 0.676, -17.082], [-11.354, 0.656, -16.03], [-5.35, 0.753, -16.061], [-2.596, 3.502, -15.857], [-8.626, 3.607, -15.867], [-4.523, 4.552, -14.594], [-10.529, 2.533, -14.586], [-7.112, 5.11, -14.541], [-1.081, 2.007, -14.524], [-1.002, 5.089, -14.533], [-7.008, 2.033, -14.548], [-3.899, 1.666, -13.778], [-9.918, 5.42, -13.757], [-9.997, 2.788, -12.167], [-3.978, 4.316, -12.172], [-6.038, 2.704, -12.112], [-0.034, 4.397, -12.113], [-1.864, 2.828, -12.103], [-7.87, 4.271, -12.106], [-10.032, 1.426, -10.075], [-4.009, 5.672, -10.072], [-2.004, 1.45, -10.048], [-8.021, 5.653, -10.05], [-6.031, 1.397, -10.03], [-0.016, 0.028, -10.03], [-10.026, 2.838, -8.044], [-6.016, 2.836, -8.03], [-4.01, 4.257, -8.045], [-2.006, 2.844, -8.022], [0.006, 4.26, -8.033], [-8.025, 4.255, -8.025], [-2.007, 1.419, -6.02], [-10.033, 1.419, -6.02], [-6.02, 1.419, -6.02], [0.0, 0.0, -6.02], [-8.027, 0.0, -6.02], [-4.013, 0.0, -6.02], [0.0, 4.257, -4.013], [-8.027, 4.257, -4.013], [-4.013, 4.257, -4.013], [-10.033, 2.838, -4.013], [-6.02, 2.838, -4.013], [-2.007, 2.838, -4.013], [-10.033, 1.419, -2.007], [-6.02, 1.419, -2.007], [-2.007, 1.419, -2.007], [-8.027, 0.0, -2.007], [-4.013, 0.0, -2.007], [0.0, 0.0, -2.007], [-8.027, 4.257, 0.0], [-4.013, 4.257, 0.0], [0.0, 4.257, 0.0], [-6.02, 2.838, 0.0], [-2.007, 2.838, 0.0], [-10.033, 2.838, 0.0], [-6.02, 1.419, 2.007], [-2.007, 1.419, 2.007], [-10.033, 1.419, 2.007], [-4.013, 0.0, 2.007], [0.0, 0.0, 2.007], [-8.027, 0.0, 2.007], [-4.013, 4.257, 4.013], [0.0, 4.257, 4.013], [-8.027, 4.257, 4.013], [-2.007, 2.838, 4.013], [-10.033, 2.838, 4.013], [-6.02, 2.838, 4.013], [-2.007, 1.419, 6.02], [-10.033, 1.419, 6.02], [-6.02, 1.419, 6.02], [0.0, 0.0, 6.02], [-8.027, 0.0, 6.02], [-4.013, 0.0, 6.02], [-2.008, 2.846, 7.982], [-10.003, 2.816, 8.055], [-6.053, 2.816, 8.055], [-4.04, 4.247, 8.054], [-12.017, 4.247, 8.054], [-8.028, 4.277, 8.077], [-2.009, 1.426, 9.951], [-4.028, -0.051, 10.159], [-12.032, -0.055, 10.164], [-9.917, 1.427, 10.116], [-6.142, 1.425, 10.114], [-8.03, 5.537, 10.233], [-3.948, 2.73, 11.645], [-0.077, 2.717, 11.653], [-6.755, 2.73, 12.423], [-9.303, 2.728, 12.429], [-3.619, 5.528, 12.692], [-0.394, 5.514, 12.698], [-8.024, 5.044, 12.77], [-2.014, 3.7, 13.613], [-5.672, 0.816, 13.558], [-10.38, 0.805, 13.559], [-2.015, 1.124, 14.945], [-5.123, 3.938, 14.955], [-10.939, 3.926, 14.959], [-8.028, 1.141, 15.173], [-8.031, 3.968, 15.86], [-2.017, 4.009, 16.055], [-11.014, 1.125, 15.974], [-5.032, 1.145, 15.968], [-6.555, 2.544, 17.506], [-0.488, 2.512, 17.475], [-6.51, -0.345, 17.5], [-0.392, -0.359, 17.487], [-3.446, 2.451, 17.488], [-9.484, 2.533, 17.532], [-3.631, 5.313, 17.49], [-9.526, 5.331, 17.516], [-6.959, 2.086, 19.881], [-0.99, 1.934, 19.817], [-4.042, 3.003, 19.821], [-9.976, 2.918, 19.92], [-3.109, 0.099, 19.874], [-9.138, 0.155, 19.888], [-6.074, 4.967, 19.883], [-0.013, 4.836, 19.881], [-5.006, 1.15, 21.322], [-11.085, 1.088, 21.331], [-1.997, 3.845, 21.188], [-8.019, 4.009, 21.234]]}, "structure_relaxed_in_r2scan": {"lattice_angstrom": [[0.0, 5.676, 0.0], [-12.04, 0.0, 0.0], [3.54, -2.47, 39.461]], "species": ["Y", "Y", "Y", "Y", "Ga", "Ga", "Ga", "Ga", "Ga", "Ga", "Ga", "Ga", "Ga", "Ga", "Y", "Y", "Ge", "Ge", "Ge", "Ge", "Ge", "Ge", "Ge", "Ge", "Ge", "Ge", "Ge", "Ge", "Ge", "Ge", "Ge", "Ge", "Ge", "Ge", "Ge", "Ge", "Ge", "Ge", "Ge", "Ge", "Ge", "Ge", "Ge", "Ge", "Ge", "Ge", "Ge", "Ge", "Ge", "Ge", "Ge", "Ge", "Ge", "Ge", "Ge", "Ge", "Ge", "Ge", "Ge", "Ge", "Ge", "Ge", "Ge", "Ge", "Ge", "Ge", "Ge", "Ge", "Ge", "Ge", "Ge", "Ge", "Ge", "Ge", "Ge", "Ge", "Ge", "Ge", "Ge", "Ge", "Ge", "Ge", "Ge", "Ge", "Ge", "Ge", "Ge", "Ge", "Y", "Y", "Ge", "Ge", "Ge", "Ge", "Ga", "Ga", "Ga", "Ga", "Y", "Y", "Y", "Y", "Ga", "Ga", "Ga", "Ga", "Ga", "Ga", "Ga", "Ga", "Ga", "Ga", "Ga", "Ga", "Ga", "Ga", "Ga", "Ga", "Ga", "Ga", "Ga", "Ga", "Ga", "Ga", "Ga", "Ga"], "cartesian_positions_angstrom": [[-11.626, 3.607, -17.016], [-5.59, 3.493, -17.072], [-8.462, 0.76, -17.029], [-2.451, 0.716, -17.043], [-11.323, 0.639, -15.932], [-5.278, 0.765, -15.976], [-2.556, 3.521, -15.787], [-8.552, 3.615, -15.799], [-4.511, 4.515, -14.549], [-10.428, 2.51, -14.55], [-7.07, 5.115, -14.472], [-1.031, 2.045, -14.499], [-1.052, 5.163, -14.482], [-6.998, 1.986, -14.532], [-3.846, 1.638, -13.679], [-9.893, 5.399, -13.66], [-10.004, 2.808, -12.125], [-3.964, 4.285, -12.142], [-6.051, 2.655, -12.107], [-0.057, 4.445, -12.094], [-1.824, 2.842, -12.069], [-7.839, 4.244, -12.062], [-10.039, 1.424, -10.051], [-4.02, 5.66, -10.054], [-2.015, 1.443, -10.041], [-8.028, 5.647, -10.039], [-6.042, 1.382, -10.02], [-0.028, 0.034, -10.009], [-10.029, 2.84, -8.033], [-6.017, 2.833, -8.032], [-4.012, 4.254, -8.031], [-2.017, 2.843, -8.024], [0.001, 4.257, -8.027], [-8.031, 4.249, -8.022], [-2.007, 1.419, -6.02], [-10.033, 1.419, -6.02], [-6.02, 1.419, -6.02], [0.0, 0.0, -6.02], [-8.027, 0.0, -6.02], [-4.013, 0.0, -6.02], [0.0, 4.257, -4.013], [-8.027, 4.257, -4.013], [-4.013, 4.257, -4.013], [-10.033, 2.838, -4.013], [-6.02, 2.838, -4.013], [-2.007, 2.838, -4.013], [-10.033, 1.419, -2.007], [-6.02, 1.419, -2.007], [-2.007, 1.419, -2.007], [-8.027, 0.0, -2.007], [-4.013, 0.0, -2.007], [0.0, 0.0, -2.007], [-8.027, 4.257, 0.0], [-4.013, 4.257, 0.0], [0.0, 4.257, 0.0], [-6.02, 2.838, 0.0], [-2.007, 2.838, 0.0], [-10.033, 2.838, 0.0], [-6.02, 1.419, 2.007], [-2.007, 1.419, 2.007], [-10.033, 1.419, 2.007], [-4.013, 0.0, 2.007], [0.0, 0.0, 2.007], [-8.027, 0.0, 2.007], [-4.013, 4.257, 4.013], [0.0, 4.257, 4.013], [-8.027, 4.257, 4.013], [-2.007, 2.838, 4.013], [-10.033, 2.838, 4.013], [-6.02, 2.838, 4.013], [-2.007, 1.419, 6.02], [-10.033, 1.419, 6.02], [-6.02, 1.419, 6.02], [0.0, 0.0, 6.02], [-8.027, 0.0, 6.02], [-4.013, 0.0, 6.02], [-2.009, 2.84, 7.977], [-9.993, 2.81, 8.065], [-6.063, 2.806, 8.067], [-4.048, 4.222, 8.025], [-12.01, 4.224, 8.029], [-8.026, 4.284, 8.071], [-2.018, 1.378, 9.886], [-4.056, -0.05, 10.113], [-12.016, -0.042, 10.117], [-9.881, 1.42, 10.117], [-6.184, 1.427, 10.128], [-8.031, 5.494, 10.234], [-3.911, 2.621, 11.603], [-0.116, 2.639, 11.585], [-6.744, 2.671, 12.478], [-9.319, 2.666, 12.444], [-3.739, 5.353, 12.61], [-0.268, 5.354, 12.613], [-8.05, 4.984, 12.766], [-2.008, 3.742, 13.583], [-5.421, 0.994, 13.722], [-10.671, 1.046, 13.727], [-2.019, 1.093, 14.772], [-5.096, 3.87, 14.908], [-10.905, 3.907, 14.884], [-8.043, 1.072, 15.059], [-8.021, 3.895, 15.823], [-1.994, 3.907, 16.054], [-11.074, 1.087, 16.135], [-5.018, 1.082, 16.133], [-6.388, 2.722, 17.482], [-0.108, 2.99, 17.564], [-6.744, -0.224, 17.484], [-0.906, 0.067, 17.49], [-3.141, 2.131, 17.488], [-9.335, 2.407, 17.482], [-3.822, 4.96, 17.49], [-9.65, 5.149, 17.446], [-7.058, 1.905, 19.707], [-1.024, 1.877, 19.633], [-3.904, 2.829, 19.754], [-9.861, 2.801, 19.852], [-3.263, -0.031, 19.817], [-9.272, 0.013, 19.816], [-6.029, 4.79, 19.741], [-0.008, 4.801, 19.68], [-5.118, 1.112, 21.184], [-11.152, 1.089, 21.193], [-1.941, 3.838, 21.062], [-7.963, 3.956, 21.11]]}}], "notes_on_the_results": {"notes": ["at electron barriers under 0.28 eV the Fermi level is inside r²SCAN's own conduction band, whose electrons may hold the barrier up", "the search could add or remove atoms at the chemical potentials given, as if from a reservoir, and the interface energy includes what that gained; had the two crystals been their only source, with pure elements left over, the same cells would give 1.07 J/m², or less if those elements reacted in turn"]}, "run_times": ["structure search with the learned potential PET-MAD, 2 runs (92 to 126 atoms): 527 to 694 s each on 16 vCPUs (AMD EPYC).", "r²SCAN relaxation in our DFT code (126 atoms): 262 s on 16 vCPUs (AMD EPYC).", "r²SCAN single point in our DFT code (126 atoms): 627 s on 16 vCPUs (AMD EPYC)."]}